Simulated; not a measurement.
{"title": "The resistivity that dilute Ar adds to Ag", "method": "Plane-wave PAW DFT in our DFT code, at 570 eV with a Fermi–Dirac smearing of 0.1 eV. In a small cell of 64 sites, r²SCAN relaxed each defect from one or more shaken starts with no symmetry, and the lowest end was searched for lower electronic and magnetic states in each functional but LAK, which is run without spin, and only where r²SCAN finds no moment. A moment that gains under 0.01 eV is dropped. That form, and up to two within 0.2 eV of it, were then relaxed with their symmetry held in a large cell of 216 sites at the crystal's own lattice, which chose between them. The resistivity is that of a lone defect in the infinite metal, to all orders in the large cell's self-consistent potential (on 3×3×3 k-points), and is averaged over its equivalent sites and orientations. One at.% is one defect for each 100 of the crystal's atoms. PBEsol, RPBE and LAK take the same structure, scaled to their own volume of the crystal. It's the cold, dilute limit, with no phonons, clusters or Kondo effect, and with no spin–orbit coupling unless that is named.", "our tests": "In our r²SCAN tests on about ten symmetric defects in six good metals, a denser mesh or a smearing of 0.04 eV changed the resistivity by at most 2%, and a cell of half the size by at most 4% (or 5% for one very weak scatterer). On 28 impurities' places, about twice as many fresh starts of the same kinds found nothing lower by more than about 0.01 eV, but other kinds of start often did. The functionals' spread is no bound on the error. Where H, B, C, N, O, F, P, S, Cl or Ar stands for a host atom, it was also searched from farther off that site. That found a lower form or pair at about one site in five, as their records say. Other guests had that search only in a few roomy hosts. About 600 of the searched sites also had a wider search in VASP, which led to a still lower form or pair at about 4% of them, so some of the rest probably have one too.", "lab check": "This method passed its lab check on elemental metals. The main method differed from the measured residual resistivities of 67 solutes and vacancies, in 12 elemental metals, by 30% on average, where our limit for passing is 35%. The 6 vacancies were off by a factor of 1.6 on average (5 too high), and the 12 solutes in cobalt by a factor of 1.6 on average (11 too low). The worst was a magnetic solute, too low by a factor of 4.9 in r²SCAN, but within a quarter in three other functionals. The main method differed from 6 less certain values, among them Ru's only two, by a factor of 2.3 on average. We found no measurement for Rh, Ir or a compound.", "host": {"formula": "Ag", "structure": "fcc", "space group": "Fm-3m (225)", "a, b and c in r²SCAN, Å": [4.105, 4.105, 4.105]}, "defects": [{"defect": "Ar on the Ag site", "the added resistivity in the dilute limit, in µΩ·cm per at.%, as a mean over directions": {"r²SCAN": 5.33, "PBEsol": 5.51, "RPBE": 5.02, "LAK": 4.78}, "the methods' range, as % of their mean": 14, "that resistivity from the small cell, in r²SCAN": {"relaxed": 5.31, "with the host's atoms left on their sites": 5.43}, "the relaxed defect, in r²SCAN": {"nearest atoms' distances from it, Å (and those of their sites in the perfect crystal)": ["12 Ag at 3.01 (2.90)"], "largest move of a host atom, Å": 0.11, "swelling of the crystal at a fixed number of sites, Å³, from the stress": 14.0, "Bader charge, e": -0.09}, "search": {"starts": 2, "of which ended in this form": 2}}], "series": ["The resistivity of Ar in place of an atom in conductors for wiring", "The resistivity of foreign atoms on the Ag site of Ag"], "structures, in r²SCAN": {"crystal": {"primitive vectors, Å": [[0.0, 2.0523, 2.0523], [2.0523, 0.0, 2.0523], [2.0523, 2.0523, 0.0]], "atoms, Å": ["Ag 0 0 0"], "supercell, in primitive vectors": [[6, 0, 0], [0, 6, 0], [0, 0, 6]]}, "Ar on the Ag site": {"place in the crystal, Å": [0.0, 0.0, 0.0], "nearest atoms, from there": ["Ar 0 0 0", "Ag 2.131 2.131 0", "Ag -2.131 -2.131 0", "Ag 2.131 0 2.131", "Ag 0 -2.131 2.131", "Ag -2.131 0 -2.131", "Ag 0 2.131 -2.131", "Ag 0 2.131 2.131", "Ag -2.131 0 2.131", "Ag -2.131 2.131 0", "Ag 0 -2.131 -2.131", "Ag 2.131 0 -2.131", "Ag 2.131 -2.131 0", "Ag 0 0 4.091", "Ag 0 4.091 0", "Ag -4.091 0 0", "Ag 4.091 0 0", "Ag 0 -4.091 0", "Ag 0 0 -4.091"]}}, "run_times": ["r²SCAN relaxation of the perfect crystal in our DFT code (1 atoms): 7 s on 8 vCPUs (AMD EPYC).", "r²SCAN relaxations from several starts, without symmetry, in our DFT code (64 atoms): 974 s on 16 vCPUs (Intel Xeon).", "r²SCAN search for lower electronic states in our DFT code (64 atoms): 1,091 s on 16 vCPUs (Intel Xeon).", "PBEsol stresses of the perfect crystal, for its volume, in our DFT code (1 atoms): 8 s on 8 vCPUs (AMD EPYC).", "PBEsol search for lower electronic states in our DFT code (64 atoms): 238 s on 16 vCPUs (AMD EPYC 9755).", "RPBE stresses of the perfect crystal, for its volume, in our DFT code (1 atoms): 8 s on 8 vCPUs (AMD EPYC).", "RPBE search for lower electronic states in our DFT code (64 atoms): 242 s on 16 vCPUs (AMD EPYC 9755).", "r²SCAN relaxation in our DFT code (216 atoms): 152 s on 16 vCPUs (Intel Xeon).", "r²SCAN residual resistivity in our DFT code, 3 runs (64 to 216 atoms): 37 to 702 s each on 16 vCPUs (AMD EPYC, AMD EPYC 9755).", "PBEsol residual resistivity in our DFT code (216 atoms): 464 s on 16 vCPUs (Intel Xeon 6975P-C).", "RPBE residual resistivity in our DFT code (216 atoms): 425 s on 16 vCPUs (AMD EPYC).", "LAK stresses of the perfect crystal, for its volume, in our DFT code (1 atoms): 7 s on 8 vCPUs (AMD EPYC).", "LAK residual resistivity in our DFT code (216 atoms): 792 s on 16 vCPUs (Intel Xeon Platinum 8375C).", "r²SCAN single point on the perfect supercell in our DFT code, 2 runs (64 to 216 atoms): 25 to 30 s each on 16 vCPUs (AMD EPYC, Intel Xeon).", "PBEsol single point on the perfect supercell in our DFT code (216 atoms): 34 s on 16 vCPUs (AMD EPYC).", "RPBE single point on the perfect supercell in our DFT code (216 atoms): 40 s on 16 vCPUs (AMD EPYC).", "r²SCAN stresses of the perfect crystal, for its volume, in our DFT code (1 atoms): 6 s on 8 vCPUs (AMD EPYC)."]}